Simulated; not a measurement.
{"formula": "Mn2SnO4", "space_group": "Imma", "property": "lattice thermal conductivity", "of": {"temperature_K": 600}, "method": {"name": "the phonons' Boltzmann equation with three-phonon, four-phonon and isotope scattering but none by spins, and wave-like tunnelling between branches, on forces from r²SCAN+U", "program": "The DFT code, phono3py 4.13 and FourPhonon 1.3, with our own scripts for the force constants", "known_error": "In our test of r²SCAN near 300 K on 44 crystals that are bonded in three dimensions, it lay typically 13% above single crystals' measured values and 50% above polycrystals', and one in ten was off by a factor of 2. None of those was a metal or a magnet, or held hydrogen."}, "notes": ["The crystal is taken as perfectly ordered, and any mixing of its elements on one kind of site, as in a solid solution, would usually lower the conductivity, and greatly if their masses differ widely.", "The conductivity is a mean over directions, for the perfect lattice as it is at 0 K, whether or not that survives to this temperature.", "The force constants were fitted to the forces in 100 randomly displaced supercells, with Born charges found by perturbation theory with PBEsol+U, on the crystal as relaxed in that, with a U of 3.9 eV on Mn.", "The forces are those of the ferrimagnetic state that was calculated, at 0 K. Heat that the spins carry is left out, and so is their scattering of phonons. That scattering would lower the lattice's part, above all where the spins are disordered. In our test at 300 K, MnF₂, MnO and MnTe, and NiO and Fe₂O₃ with a U, came out at 0.7 to 1.4 times their measured conductivities, but Cr₂O₃ at 3.4 times.", "The strongest bonds set the cubic forces' share, which says little of a loosely held atom.", "The carriers' medians are weighted by the heat that each mode carries, and that of the free path needn't be the product of the other two. These medians follow whichever modes still carry the heat, so more scattering can raise them.", "Branches are counted from the lowest at each wavevector.", "The phonons' mesh has 630 wavevectors, and a listed mode's share of the heat is that of all its equivalent wavevectors together. The modes nearest Γ also stand for the longer waves that the mesh misses, so their shares, and those of the lowest frequencies, depend on the mesh.", "Tunnelling between branches is in the conductivity, and is left out of the shares of the heat and of the medians.", "An element's sites are numbered in the order in which the structure lists them.", "The heat capacity and the diffusivity too are the vibrations' alone.", "Wavevectors q are in the reciprocal axes of the conventional cell.", "The values leave out spin–orbit coupling.", "The remaining notes are on the crystal's structure and ground state.", "In our tests on oxides of divalent Mn or Ni, the gap in r²SCAN with a U was mostly too narrow, by up to 1.8 eV.", "r²SCAN+U can choose the wrong magnetic order, or give one to a crystal that really has none."], "values": {"conductivity_W_per_m_K": 6.3, "conductivity_by_axis_W_per_m_K": {"a": 5.8, "b": 7.5, "c": 5.6}, "isotopically_pure_conductivity_W_per_m_K": 6.3, "conductivity_in_100_nm_grains_W_per_m_K": 4.1, "conductivity_by_axis_within_one_100_nm_grain_W_per_m_K": {"a": 3.7, "b": 5.1, "c": 3.6}, "frequency_below_which_heat_is_carried_in_100_nm_grains_cm-1": {"50%": 75, "90%": 216}, "percent_of_heat_by_the_lowest_three_branches_in_100_nm_grains": 71, "lattice_thermal_diffusivity_mm2_per_s": 2.0, "isochoric_heat_capacity_MJ_per_m3_K": 3.09, "heat_carriers": {"median_free_path_nm": 45, "median_speed_km_per_s": 3.2, "median_lifetime_ps": 13, "percent_of_heat_capacity_that_carries_half_the_heat": 0.5}, "frequency_below_which_heat_is_carried_cm-1": {"50%": 58, "90%": 159}, "percent_of_heat_by_frequency_cm-1": {"0 to 50": 38, "50 to 100": 43, "100 to 150": 9, "150 to 200": 3, "200 to 250": 2, "250 to 300": 1, "over 300": 4}, "percent_of_heat_by_branch": {"1": 25, "2": 35, "3": 21, "4": 2, "5": 2, "6": 3, "7 to 42": 11}, "modes_that_carry_the_most_heat": [{"branch": 3, "at": "q = (1/9, 0, 0)", "equivalent_wavevectors": 2, "frequency_cm-1": 35, "speed_km_per_s": 5.8, "lifetime_ps": 51, "percent_of_heat": 3.3}, {"branch": 3, "at": "q = (0, 1/7, 0)", "equivalent_wavevectors": 2, "frequency_cm-1": 51, "speed_km_per_s": 6.7, "lifetime_ps": 25, "percent_of_heat": 3.0}, {"branch": 2, "at": "q = (1/9, 1/7, 1/5)", "equivalent_wavevectors": 8, "frequency_cm-1": 43, "speed_km_per_s": 3.5, "lifetime_ps": 32, "percent_of_heat": 2.9}, {"branch": 1, "at": "q = (1/9, 1/7, 0)", "equivalent_wavevectors": 4, "frequency_cm-1": 33, "speed_km_per_s": 3.5, "lifetime_ps": 55, "percent_of_heat": 2.8}, {"branch": 3, "at": "q = (0, 1/7, 1/5)", "equivalent_wavevectors": 4, "frequency_cm-1": 70, "speed_km_per_s": 6.4, "lifetime_ps": 14, "percent_of_heat": 2.5}, {"branch": 2, "at": "q = (1/9, 0, 0)", "equivalent_wavevectors": 2, "frequency_cm-1": 19, "speed_km_per_s": 3.2, "lifetime_ps": 120, "percent_of_heat": 2.4}, {"branch": 2, "at": "q = (0, 1/7, 0)", "equivalent_wavevectors": 2, "frequency_cm-1": 27, "speed_km_per_s": 3.6, "lifetime_ps": 69, "percent_of_heat": 2.4}, {"branch": 3, "at": "q = (1/9, 1/7, 0)", "equivalent_wavevectors": 4, "frequency_cm-1": 58, "speed_km_per_s": 6.2, "lifetime_ps": 14, "percent_of_heat": 2.3}], "heat_capacity_weighted_anharmonic_linewidth_percent_of_frequency": 3.9, "cubic_forces_at_classical_thermal_displacements_percent_of_harmonic": 25, "four_phonon_percent_of_heat_carrying_phonons_scattering": 10, "tunnelling_percent_of_conductivity": 9}, "structure": {"cell": {"a": 6.212, "b": 6.318, "c": 8.986}, "sites": [["Mn", "4c", 0.25, 0.25, 0.25], ["Mn", "4e", 0, 0.25, 0.6401], ["Sn", "4a", 0, 0, 0], ["O", "8h", 0, 0.0138, 0.2268], ["O", "8i", 0.2257, 0.25, 0.0011]], "relaxed_in": "r²SCAN+U (U = 1.7 eV on Mn)", "starting_structure": "a calculated one from the Alexandria database"}, "ground_state": {"method": "r²SCAN+U", "program": "dft", "energy_above_hull_meV_per_atom": 0, "magnetic_order": "ferrimagnetic"}, "notes_on_the_results": {"notes": ["The conductivity would be 11% higher without four-phonon scattering, and unchanged in the relaxation-time approximation.", "Our own correction for the longest sound waves, which phono3py's mesh samples poorly, gives 14% of the conductivity.", "The grains' walls are taken to scatter every phonon. The conductivity in grains includes 0.55 W/(m K) of tunnelling, which was calculated again with the walls' scattering added to the modes' widths. The values by axis within one grain include tunnelling.", "Tunnelling isn't calculated again for the mean values without four-phonon scattering and with one isotope of each element, but is held at 0.55 W/(m K).", "By the fitted force constants, the lowest optical mode at Γ is 88 cm⁻¹, with 79% of its kinetic energy on Mn (78% on Mn1) and 15% on Sn; and the lowest mode of the waves that double the cell, at q = (1/2, 0, 1/2), is 64 cm⁻¹, with 53% of its kinetic energy on Sn, 28% on Mn (14% on Mn2 and 14% on Mn1) and 19% on O. A mode can be low because its atoms are heavy, so these shares needn't show which atom is held most loosely.", "A separate calculation of its harmonic spectrum, by frozen waves, found no imaginary mode at its own wavevectors."]}, "run_times": {"this_property": ["Drawing of randomly displaced supercells: 3 s on 4 vCPUs (AMD EPYC).", "r²SCAN+U single point, 104 runs (spin-polarised): from 31 s (42 atoms, 36 k-points) to 3.1 min (70 atoms, 4×4×4 k-mesh) on 16 vCPUs, summing to 2.0 h.", "PBEsol+U single point, 5 runs (14 atoms, spin-polarised): from 7 s (3×3×3 k-mesh, light settings) to 24 s (6×6×6 k-mesh) on 4 vCPUs (AMD EPYC), summing to 65 s.", "PBEsol+U search for the lowest filling of the orbitals, 2 runs (14 atoms, 16 k-points, spin-polarised, light settings): 5 to 6 s each on 4 vCPUs (AMD EPYC).", "PBEsol+U relaxation (14 atoms, 5×5×5 k-mesh, spin-polarised, 5 steps): 12 s on 16 vCPUs (AMD EPYC).", "PBEsol+U single point with band energies (14 atoms, 6×6×6 k-mesh, bands at 153 k-points, spin-polarised): 17 s on 16 vCPUs (AMD EPYC).", "PBEsol+U single point with band energies (14 atoms, 6×6×6 k-mesh, bands at 4 k-points, spin-polarised): 17 s on 4 vCPUs (AMD EPYC).", "PBEsol+U DFPT permittivity and Born charges with their ground state (14 atoms, 6×6×6 k-mesh, further k-points of its own for the field's response, spin-polarised): 4.8 min on 16 vCPUs (Intel Xeon).", "phono3py and FourPhonon, phonon Boltzmann transport with three-phonon scattering and randomly sampled four-phonon processes, after a fit of force constants to given forces (14 atoms, 630 three-phonon q-points): 5.3 min on 16 vCPUs (AMD EPYC).", "Together these used 34 vCPU-hours."]}}